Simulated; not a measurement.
{"formula": "K5PuO5", "space_group": "C2/c", "property": "electric field gradients and quadrupole couplings", "method": {"name": "r²SCAN+U (U = 1 eV on Pu)", "program": "dft", "known_error": "In our tests on 74 crystals, none a known magnet or with a U, 83 quadrupole couplings lay typically 10% from the measured ones, but small ones can be far off, and in four salts with nearly degenerate d orbitals Fe's Mössbauer splittings were mostly 1.6 to 3 times too large."}, "notes": ["The gradients are for atoms at rest. Vzz is the tensor's principal value of largest size. A coupling is the size of eQVzz/h, for the isotope's tabulated quadrupole moment Q (Stone, IAEA, INDC(NDS)-0833, 2021). A site's number counts its element's sites in the structure's order.", "Spin–orbit coupling is left out, which can move the gradients at and beside Pu. In our tests it moved some heavy elements' by next to nothing, and Bi's in Bi₂Se₃ by over half.", "The remaining notes are on the crystal's structure and ground state.", "r²SCAN+U can choose the wrong magnetic order, or give one to a crystal that really has none."], "caution": "Some of these results are doubtful; see the notes after them.", "structure": {"cell": {"a": 7.225, "b": 10.925, "c": 11.524, "beta": 106.57}, "sites": [["K", "4e", 0, 0.0823, 0.25], ["K", "8f", 0.133, 0.1257, 0.5559], ["K", "8f", 0.1578, 0.3746, 0.082], ["Pu", "4e", 0, 0.6475, 0.25], ["O", "4e", 0, 0.8394, 0.25], ["O", "8f", 0.1424, 0.3634, 0.6181], ["O", "8f", 0.2347, 0.112, 0.115]], "relaxed_in": "r²SCAN+U (U = 1 eV on Pu)", "starting_structure": "a guess, made by putting other elements into another crystal's structure, and relaxing or resizing it with learned potentials"}, "values": {"sites": {"K1": {"Vzz_1e21_V_per_m2": -5.32, "asymmetry": 0.11, "Vzz_axis": "at 28° to its shortest bond (to O)", "isotope": "39K", "quadrupole_coupling_size_MHz": 7.75, "highest_NQR_line_MHz": 3.88}, "K2": {"Vzz_1e21_V_per_m2": 3.01, "asymmetry": 0.8, "isotope": "39K", "quadrupole_coupling_size_MHz": 4.39, "highest_NQR_line_MHz": 2.42}, "K3": {"Vzz_1e21_V_per_m2": -3.78, "asymmetry": 0.76, "Vzz_axis": "at 61° to its shortest bond (to O)", "isotope": "39K", "quadrupole_coupling_size_MHz": 5.52, "highest_NQR_line_MHz": 3.01}, "Pu": {"Vzz_1e21_V_per_m2": null}, "O1": {"Vzz_1e21_V_per_m2": 1.25, "asymmetry": 0.79, "isotope": "17O", "quadrupole_coupling_size_MHz": 0.776, "highest_NQR_line_MHz": 0.212}, "O2": {"Vzz_1e21_V_per_m2": 3.96, "asymmetry": 0.47, "isotope": "17O", "quadrupole_coupling_size_MHz": 2.45, "highest_NQR_line_MHz": 0.706}, "O3": {"Vzz_1e21_V_per_m2": -3.58, "asymmetry": 0.49, "isotope": "17O", "quadrupole_coupling_size_MHz": 2.22, "highest_NQR_line_MHz": 0.638}}}, "ground_state": {"method": "r²SCAN+U", "program": "dft", "energy_above_hull_meV_per_atom": 0, "magnetic_order": "ferromagnetic", "kind_of_order_is_decided_in_this_method": false}, "notes_on_the_results": {"notes": ["In 10²¹ V/m², Vzz comes out as +67.6 (asymmetry 0.38) at Pu. That isn't given as a value, since the f shell may be partly filled, and this calculation can't be relied on for which of its orbitals are filled.", "The gradients are those of the magnetic state, whose order, uneven filling of the orbitals or slight distortion can give a site a gradient or an asymmetry that the structure's symmetry forbids. Where it makes a site's atoms differ, the largest is given. Vzz runs from −3.78 to −3.63 at K3, from −2.97 to +3.96 at O2 and from −3.58 to −3.25 at O3. An NQR line leaves out the hyperfine field of that order, which would split it.", "Where the asymmetry is near 1, Vzz's sign and axis say little.", "The remaining notes are on the crystal's structure and ground state.", "The ground state's moments on plutonium are the spins alone, without the orbital moments that spin–orbit coupling brings. The real moments on plutonium, and their order, may be quite different, or they may vanish.", "The magnetic order is undecided, since the lowest states are too close to rank with confidence.", "The gap depends on the order: in r²SCAN+U and on the same k-points, another state, with opposed spins and no net moment, has a gap that is 0.06 eV wider.", "An order of the f orbitals shifts atoms by up to 0.01 Å, which is averaged out in the structure that is given.", "The electrons with a U may settle in several states, and this is the lowest that a search found in this cell."]}, "run_times": {"this_property": ["r²SCAN+U single point with electric field gradients (22 atoms, 96 k-points, spin-polarised): 2.7 min on 16 vCPUs (Intel Xeon)."]}}